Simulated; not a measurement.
{"formula": "La2PtCu", "space_group": "Amm2", "property": "plasma frequency and Fermi velocity", "method": {"name": "r²SCAN", "program": "The DFT code and BoltzTraP2 26.3.1", "known_error": "In our tests on 28 metals, its plasma frequencies missed the measured ones by 13% in the median and were mostly too high, most of all in the magnets Fe and FeSn, at 1.7 and 2.6 times the measured."}, "notes": ["BoltzTraP2 interpolated the bands from 910 irreducible k-points. The sums over the Fermi surface are at 300 K, without spin–orbit coupling. The plasma frequency is Drude's, unscreened. All electrons are taken to have one mean free path λ, which isn't calculated. Correlations that make electrons heavier are left out."], "structure": {"cell": {"a": 4.572, "b": 4.018, "c": 11.006}, "sites": [["La", "2a", 0, 0, 0], ["La", "2b", 0.5, 0, 0.2709], ["Pt", "2a", 0, 0, 0.7126], ["Cu", "2b", 0.5, 0, 0.5605]], "relaxed_in": "r²SCAN", "starting_structure": "a calculated one from the Alexandria database"}, "values": {"plasma_frequency_eV": 4.33, "rms_fermi_velocity_1e5_m_per_s": 4.36, "resistivity_times_mean_free_path_1e-16_ohm_m2": 12.2, "lowest_plasma_frequency_eV": 3.77, "highest_plasma_frequency_eV": 4.92, "resistivity_times_mean_free_path_along_best_axis_1e-16_ohm_m2": 9.21, "resistivity_times_mean_free_path_along_worst_axis_1e-16_ohm_m2": 15.9}, "ground_state": {"method": "r²SCAN", "program": "dft", "energy_above_hull_meV_per_atom": 21, "magnetic_order": "none"}, "notes_on_the_results": {"notes": ["The plasma frequency is 4.92 eV along a, 4.24 along b and 3.77 along c, with a root mean square of 4.33. On their own k-mesh, these sums have 0.95 states per eV and atom at the Fermi level.", "The resistivity times λ is 9.21 × 10⁻¹⁶ Ω m² along a, 13.4 along b and 15.9 along c, with a harmonic mean of 12.2.", "The remaining notes are on the crystal's structure and ground state.", "Another structure of this formula, one from Alexandria in space group P2_1/m, lies 9 meV per atom below the crystal."]}, "run_times": {"this_property": ["r²SCAN single point with band energies, 4 runs (4 atoms, 480 k-points): from 17 s (bands at 136 k-points) to 28 s (bands at 320 k-points) on 4 vCPUs (AMD EPYC), summing to 92 s.", "r²SCAN single point with band energies (4 atoms, 480 k-points, bands at 910 k-points): 13 s on 16 vCPUs (AMD EPYC).", "BoltzTraP2, band interpolation and Boltzmann transport, 3 runs (4 atoms, 4 bands): from 3 s (136 irreducible k-points) to 6 s (910 irreducible k-points) on 4 vCPUs (AMD EPYC), summing to 12 s.", "Together these used 10 vCPU-minutes."]}}